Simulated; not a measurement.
{"formula": "TiSi2O6", "space_group": "C2/c", "property": "surface energy and band edges", "of": {"face": "(1 1 0)", "termination": "O, with TiO at 0.37 Å beneath it as cut"}, "method": {"name": "r²SCAN on a slab, with HSE06 for the band edges that are marked so", "program": "dft", "known_error": "In our tests on ten faces, ionisation energies were on average 0.4 eV off in HSE06 and 0.8 in r²SCAN, and up to 1.1 and 1.7 too low (MgO), and seven faces' affinities 0.3 and 0.4 eV off on average, and up to 0.9 and 1.2; the surface energy is untested."}, "notes": ["The band edges are the crystal's own, and leave out the face's states in the gap.", "The cut breaks 12.0 Ti–O (1.99 to 2.13 Å) bonds per nm², for the two new faces together.", "The slab is bare and stoichiometric. A learned potential (PET-OMat) chose its cut and starting positions, from which r²SCAN relaxed it, with its middle held. A reconstruction may have been missed.", "The remaining notes are on the crystal's structure and ground state.", "In a wide-gap oxide of Ti, V, Nb, Ta, Mo or W, the gap in r²SCAN is typically 0 to 15% below the measured edge of absorption, by our tests."], "caution": "Some of these results are doubtful; see the notes after them.", "values": {"surface_energy_J_per_m2": 0.76, "ionisation_energy_eV": 7.92, "electron_affinity_eV": 4.04, "ionisation_energy_hse06_eV": 8.7, "electron_affinity_hse06_eV": 3.49, "gap_at_face_eV": 3.67, "filled_surface_states_above_valence_top_eV": 0.21, "tensile_surface_stress_averaged_over_directions_N_per_m": 2.3, "outer_atoms_move_out_from_slab_middle_A": {"O": 0.11}}, "structure": {"cell": {"a": 9.615, "b": 8.729, "c": 5.312, "beta": 109.93}, "sites": [["Ti", "4e", 0, 0.1083, 0.25], ["Si", "8f", 0.2017, 0.4164, 0.2499], ["O", "8f", 0.1166, 0.0697, 0.6332], ["O", "8f", 0.1397, 0.2422, 0.2226], ["O", "8f", 0.1419, 0.4931, 0.9574]], "relaxed_in": "r²SCAN", "starting_structure": "a calculated one from the Materials Project", "slab": {"atoms": 54, "thickness_A": 18.8, "surface_cell": {"a": 5.31, "b": 6.49, "gamma": 75.4}}}, "ground_state": {"method": "r²SCAN", "program": "dft", "energy_above_hull_meV_per_atom": 24, "magnetic_order": "none"}, "notes_on_the_results": {"notes": ["The surface stress isn't converged with thickness: a thinner slab gives 2.7 N/m."]}, "run_times": {"this_property": ["The learned potential PET-OMat, first guess at the structure, which DFT may not use (18 atoms): 9 s on 4 vCPUs (Intel Xeon).", "The learned potential PET-OMat, screening and relaxations of candidate slabs, 3 runs (at most 128 atoms): from 94 s (1 face) to 24 min (14 faces) on 16 vCPUs (Intel Xeon), summing to 29 min.", "r²SCAN relaxation in a fixed cell, 2 runs (cell with vacuum, 6 steps): 34 s (36 atoms, 12 k-points) and 53 s (54 atoms, 8 k-points) on 4 vCPUs.", "r²SCAN single point, 4 runs: from 7 s (18 atoms, 4×4×4 k-mesh) to 2.2 min (36 atoms, 16 k-points, cell with vacuum) on 4 vCPUs, summing to 4.3 min.", "r²SCAN relaxation in a fixed cell, 6 runs (cell with vacuum): from 17 s (54 atoms, 9 k-points, 6 steps) to 68 s (90 atoms, 8 k-points, 10 steps) on 16 vCPUs, summing to 3.4 min.", "r²SCAN single point, 9 runs (cell with vacuum): from 10 s (54 atoms, 4 k-points) to 48 s (90 atoms, 12 k-points) on 16 vCPUs (Intel Xeon), summing to 4.0 min.", "r²SCAN single point, 3 runs: from 23 s (18 atoms, 72 k-points) to 39 s (54 atoms, 6 k-points, cell with vacuum) on 4 vCPUs (Intel Xeon), summing to 92 s.", "r²SCAN single point with band energies, 4 runs (cell with vacuum): from 37 s (54 atoms, 16 k-points, bands at 29 k-points) to 95 s (90 atoms, 12 k-points, bands at 22 k-points) on 16 vCPUs (Intel Xeon), summing to 4.2 min.", "r²SCAN single point with band energies, 2 runs (18 atoms, bands at 1 k-point): 10 s (30 k-points) and 13 s (36 k-points) on 4 vCPUs (Intel Xeon).", "HSE06 single point with band energies (18 atoms, 30 k-points, bands at 3 k-points): 20 s on 16 vCPUs (AMD EPYC).", "HSE06 single point, 4 runs (cell with vacuum): from 24 s (36 atoms, 6 k-points) to 77 s (54 atoms, 6 k-points) on 16 vCPUs (Intel Xeon), summing to 3.2 min.", "Together these used 12 vCPU-hours.", "These runs were for 4 cuts of its faces together."]}}